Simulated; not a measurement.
{"formula": "TlPuSn2Br8", "space_group": "P2/m", "property": "refractive index and optical absorption", "method": {"name": "r²SCAN+rVV10 by independent particles, moved to HSE06's gap, without excitons, local fields, phonons or spin–orbit coupling", "program": "dft", "known_error": "We have no test on magnets, and in our tests on 54 other crystals with direct gaps over 1.2 eV, it missed the refractive index measured below the gap by 3% on average."}, "notes": ["Spin–orbit coupling, which is left out, splits a partly filled f shell, and may change the gap and this spectrum markedly.", "The onsets share the error of HSE06's gap. We have no test on such magnets, and in our tests on four magnetic dioxides of actinides HSE06 missed the measured gap by 0.3 eV on average.", "Coordinates of k are in the reciprocal axes of the conventional cell.", "The remaining notes are on the crystal's structure and ground state.", "A partly filled 5f shell has several states in r²SCAN, and a calculation can end in one that is up to 0.1 eV per atom above the lowest, with another gap and another ranking of the magnetic orders.", "r²SCAN puts the filled 5f levels of plutonium too high and the empty ones too low, so the real gap may be much wider than r²SCAN's, as it was by 1.5 to 2 eV in our tests of three dioxides.", "With spin–orbit coupling a gap in r²SCAN+rVV10 is usually too narrow, so it needn't be nearer the real one than the gap without.", "r²SCAN+rVV10 can choose the wrong magnetic order, or give one to a crystal that really has none."], "caution": "Some of these results are doubtful; see the notes after them.", "values": {"refractive_index_at_long_wavelengths": 2.04, "electronic_permittivity": 4.15, "refractive_index_at_589_nm": 2.11, "refractive_index_at_589_nm_by_polarisation": {"at 40° from c": 2.09, "along b": 2.1, "at 40° from a": 2.14}, "birefringence_at_long_wavelengths": 0.043, "birefringence_at_589_nm": 0.053, "abbe_number": null, "onset_of_direct_absorption_at_1_per_μm_eV": 3.36, "onset_above_band_gap_eV": 0.8, "onset_of_direct_absorption_at_10_per_μm_eV": 4.44, "direct_absorption_at_589_nm_per_μm": 0, "efficiency_of_an_ideal_solar_cell_0.5_μm_thick_by_direct_absorption_percent": 2.9}, "structure": {"cell": {"a": 6.835, "b": 8.877, "c": 7.099, "beta": 90.78}, "sites": [["Tl", "1a", 0, 0, 0], ["Pu", "1b", 0, 0.5, 0], ["Sn", "2l", 0.5, 0.2471, 0.5], ["Br", "2m", 0.2611, 0, 0.6221], ["Br", "2n", 0.2288, 0.5, 0.6626], ["Br", "4o", 0.2635, 0.2756, 0.1479]], "relaxed_in": "r²SCAN+rVV10", "starting_structure": "a calculated one from the Alexandria database"}, "ground_state": {"method": "r²SCAN+rVV10", "program": "dft", "energy_above_hull_meV_per_atom": 77, "magnetic_order": "ferromagnetic", "kind_of_order_is_decided_in_this_method": false}, "notes_on_the_results": {"notes": ["Every transition is moved up by 1.54 eV, which makes the least direct gap 2.59 eV, as in HSE06. The band gap in HSE06 is 2.56 eV, and without phonons nothing is absorbed between the two.", "The transition across r²SCAN+rVV10's least direct gap, at the zone-boundary point k = (0.5, 0.5, 0), is forbidden or nearly so: its Kane energy 2|p|²/m is under 0.01 eV. The first transition at that point whose mean Kane energy is 1 eV or more lies 1.45 eV higher.", "Direct absorption that is under 1 per μm, but can still matter in a thick piece, begins at the least direct gap of 2.59 eV.", "Some polarisation reaches 1 per μm at 2.71 eV, but from 2.73 to 3.08 eV none does, and only at 3.80 eV do they all. The first polarisation lies at 12° from c and the last at 40° from a, 39° apart. In between, the strongest absorption falls back to 0.02 per μm, at 2.82 eV.", "Up to 10 eV, the mean ε₂, smoothed by 0.1 eV, has a peak of 6.9 at 7.3 eV.", "The mean index rises by 0.0626 from 656 to 486 nm, for an Abbe number of 17.8, which doesn't count, since the crystal absorbs at or near those wavelengths.", "Sunlight (AM1.5G) offers 5.5 mA/cm² above the band gap of 2.56 eV, of which a film 500 nm thick on a mirror, with no reflection at its front, absorbs 1.4. With only the radiative loss of a perfect absorber with that gap, a film's efficiency would be 2.9%. That is as uncertain as the absorption near the edge.", "The shift exceeds the gap that it corrects, so the strength of the absorption near the edge is uncertain. Where that absorption is strong, the index is uncertain too, even at long wavelengths. In a magnet one shift for all transitions is crude, and those within an ion's own shell, which colour many such crystals, are missing. With Tl and Pu, spin–orbit coupling could lower the edge by anything from almost nothing to about 1.2 eV, and no value from this spectrum is corrected for that. If p, d or f levels of Tl and Pu form a band edge, spin–orbit coupling mixes them, which can brighten a weak or forbidden transition, though not one that parity forbids, and can shrink the spread between polarisations. r²SCAN+rVV10 misplaces the f levels of Pu, so the transitions from or to them are unreliable.", "A weaker band lies below the main absorption, and the onset at 1 per μm may be either's.", "The remaining notes are on the crystal's structure and ground state.", "The ground state's moments on plutonium are the spins alone, without the orbital moments that spin–orbit coupling brings. The real moments on plutonium, and their order, may be quite different, or they may vanish.", "The magnetic order is undecided, since the lowest states are too close to rank with confidence."]}, "run_times": {"this_property": ["HSE06 single point with band energies (12 atoms, 3×3×3 k-mesh, bands at 9 k-points, spin-polarised): 10 min on 16 vCPUs (Intel Xeon).", "HSE06 single point with band energies (12 atoms, 3×3×3 k-mesh, bands at 9 k-points, spin-polarised): 6.7 min on 32 vCPUs (Intel Xeon).", "PBEsol+U single point, 2 runs (12 atoms, 8 k-points, spin-polarised): 25 to 32 s each on 4 vCPUs (Intel Xeon).", "PBEsol+U search for the lowest filling of the orbitals (12 atoms, 8 k-points, spin-polarised, light settings): 2.9 min on 4 vCPUs (Intel Xeon).", "r²SCAN+rVV10 single point with independent-particle optics, 2 runs (12 atoms, 120 k-points, spin-polarised): 2.6 min (1 k-point for the optics, 33 empty bands) and 6.2 min (86 empty bands, k·p interpolation between the k-points) on 16 vCPUs.", "Together these used 8.9 vCPU-hours."]}}